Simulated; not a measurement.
{"formula": "InAl3P4", "space_group": "P-43m", "property": "point defect", "of": {"defect": "In on Al's site"}, "method": {"name": "HSE06 supercell at one k-point, with the atoms relaxed from where r²SCAN left them after a search in PBEsol, and corrected for its size, with r²SCAN's changes of energy in a larger supercell of 96 atoms", "program": "VASP 6.6.1, with our DFT code for the band gap and the permittivities, and pydefect 0.10.1 for the correction", "known_error": "This sort of defect wasn't checked systematically, but donors' levels deeper than 0.1 eV were 0.3 eV from measured ones on average, and anion vacancies' 0.5 eV; those tests had no larger supercell and no relaxation in the hybrid."}, "notes": ["An electron that might trap itself beside it wasn't sought. Only the nearest neighbours are listed, so longer bonds may be left out.", "The remaining notes are on the crystal's structure and ground state.", "The gap in r²SCAN is typically 20 to 30% too narrow, by our tests."], "caution": "Some of these results are doubtful; see the notes after them.", "values": {"host_band_gap_eV": 2.41, "stable_charges": [0], "transition_levels": []}, "structure": {"cell": {"a": 5.58}, "sites": [["In", "1a", 0, 0, 0], ["Al", "3c", 0, 0.5, 0.5], ["P", "4e", 0.261, 0.261, 0.261]], "relaxed_in": "r²SCAN", "starting_structure": "an ordered model of a disordered alloy, made by putting other elements into a structure from the Materials Project or the Crystallography Open Database and relaxing it with the learned potential PET-OMat"}, "ground_state": {"method": "r²SCAN", "program": "our DFT code", "energy_above_hull_meV_per_atom": 12, "magnetic_order": "none"}, "notes_on_the_results": {"notes": ["Charges from +2 to −2 were calculated, in a supercell of 48 atoms whose images lie 9.7 Å apart. There, at one mean-value k-point, away from Γ, VASP relaxed 14 defect structures with PBEsol, and then, with r²SCAN, the best at each charge that the defect held. A relaxation stops, often at its first step in the second functional, once it is predicted to gain under 4 meV more in the first or 8 meV in the second, and that gain is counted. One that runs out of steps may have up to 50 meV left. The size correction (after Kumagai and Oba) uses a static permittivity of 10.2.", "VASP then relaxed the perfect cell and two of the defect's structures in HSE06, on the same lattice. The perfect cell's atoms moved by up to 0.01 Å, which gained 0.00 eV, and the defect's structures were given the same moves beforehand. The valence-band top is the perfect cell's highest level, moved by r²SCAN's step from its k-point to the true top, and the gap of 2.4 eV is HSE06's by our DFT code.", "With r²SCAN, VASP also relaxed the states that are stable or nearly so in a larger supercell, of 96 atoms whose images lie 13.7 Å apart, and corrected them likewise. That changed their energies by +0.01 eV at 0. HSE06 wasn't run in that cell, and its energies at those charges are given the same changes.", "The defect is neutral at every Fermi level, with no level found in the gap. No positive state was found to be stable in the gap. No negative state was found to be stable in the gap.", "Counting from the valence-band top, the study from r²SCAN's energies, in the same gap, has no level in the gap.", "At a charge of 0, it has 4 P at 2.52 Å, where Al had 4 P at 2.38 Å.", "The defect's own relaxation in HSE06 gained 0.03 eV at +2 and 0.01 eV at 0.", "HSE06 often makes so wide a gap too narrow, by a few tenths of an eV or, in the widest, by over 2 eV, so levels may lie further from one edge or both than is given, and one just inside the true gap may be missed."]}, "run_times": {"this_property": ["Our DFT code, r²SCAN single point (8 atoms, 54 k-points): 6 s on 4 vCPUs (AMD EPYC).", "Our DFT code, HSE06 single point (8 atoms, 54 k-points): 10 s on 16 vCPUs (AMD EPYC).", "Our DFT code, r²SCAN single point with band energies (8 atoms, 108 k-points, bands at 4 k-points): 5 s on 4 vCPUs (AMD EPYC).", "Our DFT code, r²SCAN DFPT Γ-point phonons, permittivity and Born charges with their ground state (8 atoms, 5×5×5 k-mesh, 5×5×5 k-mesh for the density and further k-points of its own for the field's response): 13 s on 16 vCPUs (AMD EPYC).", "pydefect, finite-size charge corrections, 16 runs: 2 to 3 s each on 4 vCPUs, summing to 37 s.", "Its runs, timed or not, include those on the perfect crystal, and the semilocal search for the defect's structures."]}}